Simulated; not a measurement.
{"formula": "NaMnZr2F11", "space_group": "C2/m", "property": "surface energy and band edges", "of": {"face": "(1 1 -1)", "terminations": ["F, with NaF at 0.42 Å and F at 1.20 Å beneath it as cut", "F, with F at 1.20 Å beneath it as cut"]}, "method": {"name": "r²SCAN+U (U = 1.7 eV on Mn) on a slab", "program": "dft"}, "notes": ["The cut isn't flat, but goes round some atoms.", "The cut breaks 8.9 Na–F (2.21 to 2.75 Å), 4.5 Mn–F (2.12 Å) and 2.2 Zr–F (2.10 Å) bonds per nm², for the two new faces together.", "The slab's two sides differ, so its energy and stress are their means, and any pair of numbers is in the order of the terminations.", "With a U, the d or f electrons at a face may have several states, and no other was sought.", "The slab is bare and stoichiometric. A learned potential (PET-OMat) chose its cut and starting positions, from which r²SCAN+U relaxed it, with its middle held.", "The remaining notes are on the crystal's structure and ground state.", "In our tests on five chlorides and bromides, the gap in r²SCAN with a U was up to 1.5 eV too narrow. We have tested no fluoride, whose gap may be several eV too narrow.", "r²SCAN+U can choose the wrong magnetic order, or give one to a crystal that really has none."], "caution": "Some of these results are doubtful; see the notes after them.", "structure": {"cell": {"a": 9.239, "b": 6.816, "c": 7.831, "beta": 116.27}, "sites": [["Na", "2a", 0, 0, 0], ["Mn", "2c", 0, 0, 0.5], ["Zr", "4i", 0.4983, 0, 0.7676], ["F", "2d", 0, 0.5, 0.5], ["F", "4g", 0, 0.3302, 0], ["F", "4i", 0.2544, 0, 0.6506], ["F", "4i", 0.2654, 0, 0.1063], ["F", "8j", 0.0118, 0.209, 0.3057]], "relaxed_in": "r²SCAN+U (U = 1.7 eV on Mn)", "starting_structure": "a measured one from the Crystallography Open Database", "slab": {"atoms": 90, "thickness_A": 29.6, "surface_cell": {"a": 5.74, "b": 7.89, "gamma": 82.0}}}, "values": {"mean_surface_energy_J_per_m2": null, "ionisation_energy_eV": null, "electron_affinity_eV": null}, "ground_state": {"method": "r²SCAN+U", "program": "dft", "energy_above_hull_meV_per_atom": 1, "magnetic_order": "antiferromagnetic", "kind_of_order_is_decided_in_this_method": false}, "notes_on_the_results": {"notes": ["More than 3.5 Å below the face, neighbouring atoms move 0.5 Å against each other as the slab relaxes, so it may no longer be a piece of this crystal. So its figures are unreliable, and none is given as a value.", "The remaining notes are on the crystal's structure and ground state.", "The magnetic order is undecided, since the lowest states are too close to rank with confidence.", "The gap depends on the order: in r²SCAN+U and on the same k-points, another state, with a net moment of 5.0 μB per formula unit, has a gap that is 0.13 eV narrower."], "on_the_method": {"known_error": "None applies, since it gives no value."}}, "run_times": {"this_property": ["The learned potential PET-OMat, first guess at the structure, which DFT may not use (30 atoms): 9 s on 4 vCPUs (Intel Xeon).", "The learned potential PET-OMat, screening and relaxations of candidate slabs, 4 runs: from 79 s (at most 96 atoms, 1 face) to 9.2 min (at most 96 atoms, 9 faces) on 16 vCPUs, summing to 20 min.", "r²SCAN+U relaxation in a fixed cell, 5 runs (spin-polarised, cell with vacuum): from 2.3 min (90 atoms, 4 k-points, 7 steps) to 7.5 min (150 atoms, 4 k-points, 8 steps) on 16 vCPUs (Intel Xeon), summing to 24 min.", "r²SCAN+U single point, 10 runs (spin-polarised): from 10 s (30 atoms, 32 k-points) to 4.5 min (90 atoms, 12 k-points, cell with vacuum) on 16 vCPUs, summing to 15 min.", "r²SCAN+U single point with band energies, 4 runs (spin-polarised): from 11 s (30 atoms, 12 k-points, bands at 1 k-point) to 9.7 min (150 atoms, 4 k-points, bands at 14 k-points, cell with vacuum) on 16 vCPUs (Intel Xeon), summing to 17 min.", "HSE06 single point with band energies (30 atoms, 12 k-points, bands at 7 k-points, spin-polarised): 81 s on 16 vCPUs (Intel Xeon).", "HSE06 single point (90 atoms, 4 k-points, spin-polarised, cell with vacuum): 21 min on 16 vCPUs (Intel Xeon).", "Together these used 26 vCPU-hours.", "These runs were for 3 cuts of its faces together."]}}